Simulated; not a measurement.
{"material": "P6₂22 TaGe₂(10-10) on P6/mmm YSi₂(10-10)", "family": "joints between two conductors", "design": {"substrate": "YSi2 P6/mmm", "film": "TaGe2", "fit": 1}, "method": "One abrupt interface between two stoichiometric slabs in vacuum, at 0 K, with the film strained to the substrate. Each crystal was relaxed beforehand in r²SCAN+rVV10 in VASP. The learned potential PET-MAD ranked its faces and endings, and with D3 chose the arrangement, and but for a ferromagnet set the film's thinning and inner displacements and each slab's far face, which DFT holds as they are. r²SCAN+rVV10 in our DFT code (PAW, 480 eV, dipole correction) relaxed up to 6 Å on each side of the interface, and the same atoms of each slab alone, for up to three pairs of endings. The values are those of the pair with the highest work of separation less what its two cuts cost in the potential.", "check_against_measurements": {"summary": "The works were compared with published values for 30 pairs. The 6 pairs of solid elements, whose values rest on estimated surface energies, were 0.27 J/m² off (root mean square), but the 24 of a metal on a carbide, nitride or boride, mostly measured as liquid drops and then raised by 28% (the median by which the solid metals' calculated surface energies exceed their liquids' measured surface tensions), were 1.3 J/m² too high on average, and their differences hardly beat predicting none (1.15 against 1.26 J/m²). The work functions of 41 faces, nearly all of elements, were 0.31 eV off, and 0.11 eV too low on average. Works between other compounds, and the distance, are unchecked. About a fifth of the library was added after this comparison: most of its magnets, ordered alloys and semimetals, every crystal of over 24 atoms, and those with Pr, Nd or a noble gas.", "properties": {"work of separation": {"bar": "missed, with an error in a change of 1.18 J/m², against a bar of 0.45 and 1.44 for predicting no change", "least_change_taken_as_resolved": "1.45 J/m²"}, "contact potential": {"bar": "missed, with an error in a change of 0.41 eV, against a bar of 0.30 and 0.82 for predicting no change", "least_change_taken_as_resolved": "0.45 eV"}}}, "known_limit": "Where a line on other endings gives only their values, their warnings weren't printed. Such an ending may have a field, charge in its bands, next to no gap or rearranged atoms, as about half of those in a test of junctions did.", "warnings": ["Nothing tests whether the two crystals would react, or whether this interface could be grown. Other faces, endings or oxygen contents can give very different values."], "caution": "Some of these results are doubtful; see the notes after them.", "substrate": {"formula": "YSi2", "space_group": "P6/mmm", "lattice_lengths_A": [4.067, 4.067, 3.975], "face": "(10-10)", "cells_in_the_ending": 1, "outer_planes_before_relaxing": "Si, Y at 1.2 Å, Si at 2.3 Å", "bare_work_function_eV": 4.56}, "film": {"formula": "TaGe2", "space_group": "P6_222", "lattice_lengths_A": [4.948, 4.948, 6.731], "face": "(10-10)", "cells_in_the_ending": 1, "outer_planes_before_relaxing": "Ta, Ge₂ at 0.7 Å, Ge at 1.4 Å, Ta₂ at 2.1 Å", "bare_work_function_eV": 4.0}, "fit": "3 cells of TaGe₂(10-10) on 6 of YSi₂(10-10), with [1-21-3] along [1-210], in 97.0 Å² and 153 atoms; the film is strained by +0.7% and −3.6% in the plane and +0.9% along its normal", "values": {"work_of_separation_J_per_m2": 2.39, "shortest_distance_across_A": 2.54, "contact_potential_eV": -0.56}, "standard_errors": {}, "definitions": {"work_of_separation_J_per_m2": "The energy to part the interface into two relaxed slabs, with the film still strained.", "shortest_distance_across_A": "The shortest distance between an atom of the substrate and one of the film.", "contact_potential_eV": "The film's work function less the substrate's, on the bare faces that join."}, "search": ["the learned potential PET-MAD, with D3's dispersion, relaxed 32 placings of 2 pairs of endings, and has a work of separation of 2.55 J/m² for this one", "YSi₂ ends, before relaxing and in one cell of its face, in Si, Y at 1.2 Å, Si at 2.3 Å", "TaGe₂ ends, before relaxing and in one cell of its face, in Ta, Ge₂ at 0.7 Å, Ge at 1.4 Å, Ta₂ at 2.1 Å"], "other_endings": ["in the same DFT with TaGe₂ ending in Ge₂, Ge at 0.7 Å, Ta₂ at 1.4 Å, Ge at 2.2 Å, which ranks 0.76 J/m² behind: contact potential +0.13 eV and work of separation 1.59 J/m²"], "bonding": "shortest distance across 2.54 Å (Ta–Si, the film's atom first); contacts within 1.17 times their covalent radii and 0.7 Å of both atoms' shortest: Ta–Si 10.3 per nm² at 2.54–3.17 Å, Ge–Si 5.2 per nm² at 2.63–2.69 Å, Ta–Y 2.1 per nm² at 3.03–3.08 Å, Ge–Y 4.1 per nm² at 3.07–3.21 Å", "structure": {"cell_A": [[0.0, 8.133, 0.0], [-11.926, 0.0, 0.0], [0.0, 0.0, 40.32]], "symbols": "Si Y Si Si Y Si Si Y Si Si Y Si Si Y Si Si Y Si Si Y Si Si Y Si Si Y Si Si Y Si Si Y Si Si Y Si Si Y Si Si Y Si Si Y Si Si Y Si Si Y Si Si Y Si Si Y Si Si Y Si Si Y Si Si Y Si Si Y Si Si Y Si Ge Ge Ge Ta Ta Ge Ge Ge Ta Ge Ge Ge Ta Ta Ge Ge Ge Ta Ge Ge Ge Ta Ta Ge Ge Ge Ta Ge Ge Ge Ta Ta Ge Ge Ge Ta Ge Ge Ge Ta Ta Ge Ge Ge Ta Ge Ge Ge Ta Ta Ge Ge Ge Ta Ge Ge Ge Ta Ta Ge Ge Ge Ta Ge Ge Ge Ta Ta Ge Ge Ge Ta Ge Ge Ge Ta Ta Ge Ge Ge Ta", "substrate_atoms": 72, "positions_from_the_learned_potential_A": [[-5.96, 4.06, 7.01], [-7.95, 2.03, 8.09], [-5.96, 8.13, 9.29], [-5.96, 2.03, 10.49], [-7.95, 8.13, 11.69], [-5.96, 2.03, 12.8], [-5.96, 4.07, 13.98], [-7.93, 2.05, 15.09], [-5.93, 8.06, 16.29], [-5.93, 2.0, 17.38], [-7.86, 8.0, 18.53], [-6.07, 2.0, 19.7], [-5.96, 8.13, 7.01], [-7.95, 6.1, 8.09], [-5.96, 4.06, 9.29], [-5.96, 6.1, 10.49], [-7.95, 4.07, 11.69], [-5.96, 6.1, 12.8], [-5.96, 8.13, 13.98], [-7.96, 6.1, 15.11], [-5.93, 4.09, 16.29], [-5.9, 6.05, 17.61], [-7.93, 4.02, 18.49], [-5.92, 5.98, 20.14], [-1.99, 4.06, 7.01], [-3.97, 2.03, 8.09], [-1.99, 8.13, 9.29], [-1.99, 2.03, 10.49], [-3.98, 8.13, 11.69], [-1.99, 2.03, 12.8], [-1.99, 4.07, 13.98], [-3.97, 2.04, 15.08], [-2.07, 8.12, 16.28], [-1.99, 2.03, 17.48], [-4.03, 8.13, 18.62], [-1.99, 1.99, 19.85], [-1.99, 8.13, 7.01], [-3.97, 6.1, 8.09], [-1.99, 4.06, 9.29], [-1.99, 6.1, 10.49], [-3.98, 4.07, 11.69], [-1.99, 6.1, 12.8], [-1.99, 8.13, 13.98], [-3.97, 6.08, 15.12], [-1.98, 4.08, 16.31], [-2.02, 6.09, 17.53], [-3.96, 4.06, 18.61], [-2.12, 6.16, 19.95], [-9.94, 4.06, 7.01], [-11.93, 2.03, 8.09], [-9.94, 8.13, 9.29], [-9.94, 2.03, 10.49], [-0.0, 8.13, 11.69], [-9.94, 2.03, 12.8], [-9.94, 4.07, 13.98], [-0.03, 2.04, 15.11], [-9.91, 0.27, 16.41], [-9.91, 1.94, 18.46], [-0.06, 8.11, 18.37], [-9.95, 0.48, 20.46], [-9.94, 8.13, 7.01], [-11.93, 6.1, 8.09], [-9.94, 4.06, 9.29], [-9.94, 6.1, 10.49], [-0.0, 4.07, 11.69], [-9.94, 6.1, 12.8], [-9.94, 8.13, 13.98], [-11.92, 6.11, 15.1], [-9.98, 3.93, 16.36], [-9.94, 6.14, 17.36], [-0.05, 4.11, 18.68], [-10.01, 6.16, 19.77], [-4.26, 7.71, 33.31], [-4.12, 4.74, 33.3], [-4.19, 2.15, 32.58], [-6.43, 0.98, 31.77], [-1.96, 3.34, 31.77], [-2.21, 0.8, 31.27], [-3.95, 4.65, 30.43], [-4.44, 7.8, 30.43], [-4.2, 2.16, 29.62], [-6.52, 1.01, 28.99], [-1.87, 3.3, 29.0], [-2.21, 0.8, 28.3], [-4.53, 7.79, 27.52], [-3.87, 4.66, 27.52], [-4.2, 2.16, 26.75], [-1.92, 3.31, 26.1], [-6.49, 1.0, 26.08], [-2.21, 0.8, 25.39], [-4.51, 7.81, 24.63], [-3.91, 4.64, 24.63], [-4.2, 2.16, 24.0], [-6.5, 1.05, 23.29], [-1.9, 3.29, 23.33], [-2.19, 0.77, 22.41], [-3.65, 4.69, 21.54], [-4.7, 7.78, 21.59], [-4.13, 2.15, 21.28], [-8.23, 2.28, 33.31], [-8.1, 7.45, 33.3], [-8.17, 4.86, 32.58], [-10.41, 3.69, 31.77], [-5.94, 6.05, 31.77], [-6.18, 3.51, 31.27], [-7.92, 7.36, 30.43], [-8.42, 2.38, 30.43], [-8.18, 4.87, 29.62], [-10.5, 3.73, 28.99], [-5.85, 6.01, 29.0], [-6.19, 3.51, 28.3], [-8.51, 2.37, 27.52], [-7.84, 7.37, 27.52], [-8.18, 4.87, 26.75], [-5.88, 6.04, 26.08], [-10.46, 3.71, 26.08], [-6.19, 3.53, 25.4], [-8.48, 2.4, 24.64], [-7.86, 7.37, 24.64], [-8.17, 4.88, 24.0], [-10.51, 3.68, 23.3], [-5.87, 6.03, 23.21], [-6.19, 3.5, 22.34], [-7.71, 7.67, 21.58], [-8.65, 2.58, 21.56], [-8.13, 5.11, 21.31], [-0.28, 4.99, 33.31], [-0.15, 2.03, 33.3], [-0.22, 7.57, 32.58], [-2.46, 6.4, 31.77], [-9.91, 0.63, 31.77], [-10.16, 6.23, 31.27], [-11.9, 1.94, 30.43], [-0.47, 5.09, 30.43], [-0.22, 7.58, 29.62], [-2.55, 6.44, 28.99], [-9.82, 0.59, 29.0], [-10.16, 6.23, 28.3], [-0.55, 5.08, 27.52], [-11.82, 1.95, 27.52], [-0.23, 7.58, 26.75], [-9.85, 0.6, 26.09], [-2.53, 6.42, 26.07], [-10.16, 6.24, 25.39], [-0.55, 5.09, 24.7], [-11.84, 1.91, 24.67], [-0.2, 7.57, 23.97], [-2.52, 6.4, 23.27], [-9.83, 0.67, 23.17], [-10.2, 6.17, 22.49], [-11.9, 2.02, 21.57], [-0.61, 4.94, 21.78], [-0.23, 7.44, 21.27]], "relaxed_positions_A": [[-5.96, 4.06, 7.01], [-7.95, 2.03, 8.09], [-5.96, 8.13, 9.29], [-5.96, 2.03, 10.49], [-7.95, 8.13, 11.69], [-5.96, 2.03, 12.8], [-5.96, 4.07, 13.98], [-7.91, 2.05, 15.06], [-5.96, 8.05, 16.27], [-5.99, 1.99, 17.42], [-7.86, 7.95, 18.52], [-6.1, 2.02, 19.74], [-5.96, 8.13, 7.01], [-7.95, 6.1, 8.09], [-5.96, 4.06, 9.29], [-5.96, 6.1, 10.49], [-7.95, 4.07, 11.69], [-5.96, 6.1, 12.8], [-5.96, 8.13, 13.98], [-7.96, 6.11, 15.08], [-5.94, 4.08, 16.26], [-5.92, 6.04, 17.62], [-7.96, 3.99, 18.45], [-5.94, 5.95, 20.09], [-1.99, 4.06, 7.01], [-3.97, 2.03, 8.09], [-1.99, 8.13, 9.29], [-1.99, 2.03, 10.49], [-3.98, 8.13, 11.69], [-1.99, 2.03, 12.8], [-1.99, 4.07, 13.98], [-3.98, 2.02, 15.07], [-2.08, 8.07, 16.27], [-1.98, 2.01, 17.49], [-4.06, 8.15, 18.53], [-2.0, 1.9, 19.84], [-1.99, 8.13, 7.01], [-3.97, 6.1, 8.09], [-1.99, 4.06, 9.29], [-1.99, 6.1, 10.49], [-3.98, 4.07, 11.69], [-1.99, 6.1, 12.8], [-1.99, 8.13, 13.98], [-3.98, 6.06, 15.1], [-1.98, 4.07, 16.31], [-2.04, 6.07, 17.62], [-3.97, 4.01, 18.55], [-2.19, 6.25, 20.06], [-9.94, 4.06, 7.01], [-11.93, 2.03, 8.09], [-9.94, 8.13, 9.29], [-9.94, 2.03, 10.49], [-0.0, 8.13, 11.69], [-9.94, 2.03, 12.8], [-9.94, 4.07, 13.98], [-0.05, 2.04, 15.08], [-9.92, 0.24, 16.37], [-9.93, 1.91, 18.52], [-0.07, 8.08, 18.34], [-9.93, 0.48, 20.45], [-9.94, 8.13, 7.01], [-11.93, 6.1, 8.09], [-9.94, 4.06, 9.29], [-9.94, 6.1, 10.49], [-0.0, 4.07, 11.69], [-9.94, 6.1, 12.8], [-9.94, 8.13, 13.98], [-11.93, 6.12, 15.06], [-9.99, 3.97, 16.32], [-9.97, 6.13, 17.39], [-0.07, 4.1, 18.71], [-10.01, 6.11, 19.79], [-4.23, 7.71, 33.33], [-4.1, 4.75, 33.31], [-4.17, 2.16, 32.6], [-6.41, 0.98, 31.79], [-1.94, 3.35, 31.79], [-2.18, 0.81, 31.29], [-3.92, 4.65, 30.45], [-4.42, 7.81, 30.45], [-4.18, 2.17, 29.63], [-6.5, 1.02, 29.01], [-1.85, 3.31, 29.02], [-2.19, 0.81, 28.32], [-4.51, 7.8, 27.54], [-3.84, 4.67, 27.54], [-4.18, 2.17, 26.77], [-1.89, 3.32, 26.1], [-6.48, 1.0, 26.07], [-2.19, 0.8, 25.4], [-4.5, 7.82, 24.61], [-3.86, 4.65, 24.63], [-4.19, 2.17, 24.02], [-6.48, 1.04, 23.27], [-1.9, 3.31, 23.33], [-2.14, 0.81, 22.44], [-3.66, 4.65, 21.54], [-4.63, 7.75, 21.56], [-4.11, 2.12, 21.32], [-8.21, 2.29, 33.33], [-8.07, 7.46, 33.31], [-8.14, 4.87, 32.6], [-10.38, 3.69, 31.79], [-5.91, 6.06, 31.79], [-6.16, 3.52, 31.29], [-7.9, 7.36, 30.45], [-8.39, 2.39, 30.45], [-8.15, 4.88, 29.63], [-10.47, 3.73, 29.01], [-5.82, 6.02, 29.02], [-6.16, 3.52, 28.32], [-8.48, 2.37, 27.54], [-7.82, 7.38, 27.54], [-8.15, 4.88, 26.77], [-5.85, 6.05, 26.08], [-10.45, 3.71, 26.09], [-6.16, 3.53, 25.4], [-8.47, 2.39, 24.64], [-7.83, 7.36, 24.62], [-8.13, 4.87, 24.02], [-10.46, 3.71, 23.29], [-5.85, 6.02, 23.17], [-6.16, 3.49, 22.37], [-7.71, 7.64, 21.57], [-8.64, 2.56, 21.56], [-8.08, 5.08, 21.33], [-0.26, 5.0, 33.33], [-0.12, 2.04, 33.31], [-0.19, 7.58, 32.6], [-2.43, 6.4, 31.79], [-9.89, 0.64, 31.79], [-10.13, 6.23, 31.29], [-11.87, 1.94, 30.45], [-0.44, 5.1, 30.45], [-0.2, 7.59, 29.63], [-2.52, 6.44, 29.01], [-9.8, 0.6, 29.02], [-10.14, 6.23, 28.32], [-0.53, 5.08, 27.54], [-11.79, 1.96, 27.54], [-0.2, 7.59, 26.77], [-9.82, 0.62, 26.09], [-2.51, 6.43, 26.08], [-10.13, 6.24, 25.4], [-0.54, 5.11, 24.7], [-11.8, 1.93, 24.65], [-0.18, 7.59, 24.0], [-2.51, 6.43, 23.21], [-9.82, 0.66, 23.14], [-10.13, 6.19, 22.49], [-11.84, 2.07, 21.57], [-0.58, 4.95, 21.76], [-0.19, 7.46, 21.31]], "largest_force_eV_per_A": 0.067}, "notes_on_the_results": {"warnings": ["The interface has rearranged, moving an atom of Si in YSi₂ by 1.7 Å. The work includes that, and another search could end elsewhere."]}, "run_times": ["structure search with the learned potential PET-MAD and D3 (153 atoms): 542 s on 16 vCPUs (AMD EPYC).", "r²SCAN+rVV10 relaxation of a slab in our DFT code, 5 runs (72 to 153 atoms): 42 to 371 s each on 16 vCPUs (AMD EPYC).", "r²SCAN+rVV10 single point of a slab in our DFT code, 2 runs (153 atoms): 162 to 384 s each on 60 vCPUs (AMD EPYC).", "r²SCAN+rVV10 single point of a slab in our DFT code, 3 runs (72 to 81 atoms): 38 to 303 s each on 16 vCPUs (AMD EPYC, Intel Xeon)."]}